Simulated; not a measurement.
{"step": "CHNH* → HCN* + H*", "face": "Mo(111)", "about": "Part of a network of reactions for the thermal atomic layer deposition of Mo on itself. The slab was cut from the crystal at rev-vdW-DF2's lattice (a = 3.149 Å), and is 9.7 Å thick, with its lowest 50% of atoms held. In rev-vdW-DF2 its surface energy is 8% above that of the lowest face that was tried, (110). In rev-vdW-DF2's tests of this slab with Cl, CO and an adatom, a finer k-mesh than the energies' moved an energy of adsorption by up to 0.03 eV (1.5%), a wider cell (where the site was the same) by 0.010 eV (0.6%), and more held layers by 0.06 eV (3.7%), where the percentages are of those energies' mean size.", "method": "Plane-wave PAW DFT in our DFT code. rev-vdW-DF2 made the structures and vibrations, from starts that learned potentials proposed, and r²SCAN+rVV10, optB88-vdW and RPBE are single points on those structures. optB88-vdW is close kin to rev-vdW-DF2, so their agreement shows little, and RPBE has no dispersion, so it binds large fragments too weakly. A star marks what is adsorbed. Each fragment is alone in its cell on a clean face, where a film that grows is crowded and rough. Energies are electronic, with no zero-point energy unless they say so. The slab is Mo84, with its lowest 42 atoms held, in a cell of 1.20 nm² by 25 Å, with a dipole correction. Its k-mesh is 2×2 shifted for structures and 3×3 shifted for energies, which are extrapolated from a Gaussian smearing of 0.2 eV. Each energy had a search for lower electronic states. rev-vdW-DF2's also tested for a magnet, and the other methods have spin only where it found one. Wavenumbers are with the slab held still, so by the reduced mass the stretch of a bond to one of its atoms is too low, by up to about half where that atom is much the lighter. Reactants and products are each at their lowest found, and apart, from runs that aren't among those timed here. Atoms count as bonded within 1.22 times the sum of their covalent radii plus 0.1 Å, and hollows of different stacking aren't told apart.", "search": "The learned potential PET-MAD began 18 scans and 40 guesses with the bonds half made, and refined the lowest, which it also tried at 24 other places. Another learned potential climbed from 32 copies of the lowest tops. DFT tried 2 of the lowest paths, and a lower one may exist. Moves between sites and conformers are taken to be faster than the step. One calculator jumped between all these structures, which is the likely cause of any warning on its trajectory's energy.", "known_errors": ["Against 15 barriers of small molecules on Ru, Rh, Ir and NiAl, derived from measurements (three are those of functionals that match molecular beams, one of them RPBE), the mean absolute error was 0.41 eV (46% of the mean size) in rev-vdW-DF2, 0.50 (55%) in r²SCAN+rVV10, 0.35 (39%) in optB88-vdW and 0.16 (18%) in RPBE. On average rev-vdW-DF2 put the 7 from the gas 0.56 eV (77%) too low, the 5 splittings on the surface 0.29 eV (31%) too low and the 3 recombinations 0.28 eV (22%) too high. In rev-vdW-DF2, 29 differences between them of over 0.2 eV (0.87 on average) were 58% off, and 86% had the right sign. So rev-vdW-DF2 missed our pass mark (0.2 eV and 25%, with differences under 50% off and 85% right in sign). RPBE met it. Trends between faces are barely tested. No measured case had a halogen, a precursor or a large ligand, or was on Mo or a silicide.", "A random 162 steps were searched again on PET-MAD alone, about three times as hard and from another seed. In rev-vdW-DF2 its top was over 0.1 eV lower (about 14% of a typical barrier) in 24, and that much higher in 11. Only 10 of the lower ones were converged saddles that lead to the products, and those were at most 0.5 eV lower.", "As a test of the program alone, VASP made r²SCAN+rVV10 single points on the same structures for 1099 steps of smaller fragments without spin. Its barriers differed from our DFT code's by a mean 0.004 eV (0.6% of their mean size), and by at most 0.03."], "outcome": "The top is a saddle that was converged on DFT's forces, with a negative curvature along its mode. DFT relaxations from its two sides gave the structures before and after it. Those could stop at 0.05 eV/Å, so either may be a shelf and no true minimum.", "top_above_the_reactants_eV": {"rev-vdW-DF2": 0.84, "r²SCAN+rVV10": 0.88, "optB88-vdW": 0.92, "RPBE": 0.95, "range": "0.11 eV, 12% of their mean size (0.08 eV without RPBE)"}, "reaction_energy_eV": {"rev-vdW-DF2": -0.71, "r²SCAN+rVV10": -0.8, "optB88-vdW": -0.68, "RPBE": -0.65, "range": "0.15 eV, 21% of their mean size (0.12 eV without RPBE)", "signs": "agree"}, "rates": {"about": "By transition-state theory, at kT/h over the highest in free energy of the top and the two sides, with no tunnelling, diffusion or count of equivalent paths. Where two fragments meet, a constant is per site, and is to be multiplied by both coverages. The adsorbate's atoms vibrate harmonically on a rigid slab, with imaginary modes and those under 50 cm⁻¹ raised to that, which understates the entropy of what is loosely bound.", "°C": [200, 300, 400], "forward": {"rev-vdW-DF2_zero_point_change_to_the_top_eV": -0.17, "rev-vdW-DF2_prefactor_over_the_top_at_300_°C_per_s": "5.9e+12", "log10_rate_constant_per_s": {"rev-vdW-DF2": [5.6, 6.9, 7.8], "r²SCAN+rVV10": [5.2, 6.5, 7.5], "optB88-vdW": [4.8, 6.2, 7.2], "RPBE": [4.4, 5.9, 7.0], "range": [1.2, 1.0, 0.8], "range_without_RPBE": [0.8, 0.7, 0.6]}}, "backward": {"rev-vdW-DF2_zero_point_change_to_the_top_eV": -0.03, "rev-vdW-DF2_prefactor_over_the_top_at_300_°C_per_s": "8.0e+12", "log10_rate_constant_per_s": {"rev-vdW-DF2": [-3.4, -0.5, 1.5], "r²SCAN+rVV10": [-4.7, -1.6, 0.6], "optB88-vdW": [-3.9, -0.9, 1.2], "RPBE": [-3.9, -0.9, 1.2], "range": [1.3, 1.1, 0.9], "range_without_RPBE": [1.3, 1.1, 0.9]}}}, "in_rev-vdW-DF2": {"apart": {"CHNH*": "C to 4 Mo; H to 1 Mo; N to 3 Mo", "HCN*": "C to 4 Mo; N to 4 Mo", "H*": "H to 2 Mo"}, "along_the_path": {"before": {"eV_against_the_top_on_the_structures_mesh": -0.84, "parting_N3–H4_Å": 1.03, "bonded": "C to 4 Mo; N to 3 Mo"}, "top": {"eV_against_the_top_on_the_structures_mesh": 0.0, "parting_N3–H4_Å": 1.37, "bonded": "C to 4 Mo; H to 1 Mo (×2); N to 4 Mo"}, "after": {"eV_against_the_top_on_the_structures_mesh": -1.61, "parting_N3–H4_Å": 2.73, "bonded": "C to 4 Mo; N to 4 Mo; H to 2 Mo"}}, "at_the_top": {"bonds_to_the_slab_Å": {"C1–Mo(s)": [2.24, 2.25, 2.31, 2.36], "H2–Mo(s)": [2.17], "N3–Mo(s)": [2.17, 2.2, 2.31, 2.37], "H4–Mo(s)": [1.86]}, "own_bonds_Å": {"C1–H2": 1.15, "C1–N3": 1.44}, "bader_charge_e": -1.51, "bader_charges_e": {"C1": -0.37, "H2": -0.02, "N3": -1.11, "H4": -0.01}, "work_function_eV": {"clean": 4.27, "with_it": 4.24}, "d_band_centre_of_the_bonded_atoms_when_clean_eV": -0.16, "largest_move_of_a_slab_atom_Å": 0.11, "wavenumbers_cm-1": "1227i 258 287 327 407 454 666 699 893 1155 1516 2447", "structure_Å": "C1 0.00 0.00 0.61; H2 0.53 -0.46 1.51; N3 -1.34 -0.53 0.53; H4 -1.11 -1.68 1.24; Mo(s) -0.51 -0.71 -1.47; Mo(s) 1.21 1.37 -0.69; Mo(s) -1.34 1.78 0.02; Mo(s) 1.96 -1.19 0.06; Mo(s) -3.15 -0.14 -0.67; Mo(s) -2.15 -2.63 0.02"}}, "run_times": ["a search for a fragment's poses with the learned potential PET-MAD (88 atoms): 113 s on 16 vCPUs (AMD EPYC).", "a search for a step's saddles with the learned potential PET-MAD (88 atoms): 769 s on 16 vCPUs (Intel Xeon).", "rev-vdW-DF2 search for a saddle and its ends in our DFT code, with the learned potential PET-MAD choosing the steps (88 atoms): 754 s on 16 vCPUs (AMD EPYC).", "rev-vdW-DF2 relaxation of a slab in our DFT code (84 atoms): 71 s on 16 vCPUs (Intel Xeon).", "rev-vdW-DF2 single point on a slab in our DFT code, with a search for lower electronic states, 3 runs (84 to 88 atoms): 55 to 1,815 s each on 16 vCPUs (AMD EPYC, Intel Xeon).", "r²SCAN+rVV10 single point on a slab in our DFT code, with a search for lower electronic states, 2 runs (84 to 88 atoms): 183 to 206 s each on 16 vCPUs (AMD EPYC).", "optB88-vdW single point on a slab in our DFT code, with a search for lower electronic states, 2 runs (84 to 88 atoms): 81 to 92 s each on 16 vCPUs (AMD EPYC, Intel Xeon).", "RPBE single point on a slab in our DFT code, with a search for lower electronic states, 2 runs (84 to 88 atoms): 63 to 168 s each on 16 vCPUs (Intel Xeon).", "searches for saddles and their ends with a learned potential, and not DFT (88 atoms): 6 s on one shared H100.", "rev-vdW-DF2 force constants of an adsorbate by finite differences in our DFT code (88 atoms): 777 s on 16 vCPUs (Intel Xeon)."]}